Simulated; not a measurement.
{"formula": "MgCd2TeO6", "space_group": "P2_1/c", "property": "effective masses", "method": {"name": "r²SCAN without spin–orbit coupling or phonons, as the bare bands' conductivity masses, averaged over each edge's carriers at 300 K", "program": "The DFT code and BoltzTraP2 26.3.1", "known_error": "In our tests against HSE06 with spin–orbit coupling, r²SCAN's mean masses were 8% off for the electrons of 12 semiconductors and 13% off for the holes of nine, which were mostly too light."}, "notes": ["A carrier's mass is the harmonic mean over directions.", "The distance to the next band is the least at one k-point, among the states within 0.1 eV of the edge.", "The remaining notes are on the crystal's structure and ground state.", "The gap of an oxide of Zn, Cd, In or tetravalent Sn in r²SCAN is often half the real one."], "structure": {"cell": {"a": 5.383, "b": 5.5, "c": 9.427, "beta": 124.62}, "sites": [["Mg", "2a", 0, 0, 0], ["Cd", "4e", 0.2347, 0.0443, 0.7473], ["Te", "2d", 0.5, 0, 0.5], ["O", "4e", 0.1609, 0.1948, 0.4492], ["O", "4e", 0.2524, 0.7137, 0.4402], ["O", "4e", 0.367, 0.0424, 0.2624]], "relaxed_in": "r²SCAN", "starting_structure": "a calculated one from the Alexandria database"}, "values": {"electron_mass_mₑ": 0.27, "electron_masses_by_direction_mₑ": {"at 7° from [10−1]": 0.28, "across that direction": 0.27}, "electron_density_of_states_mass_mₑ": 0.27, "effective_density_of_conduction_states_at_300_K_per_cm3": 3.5e+18, "conduction_bottom_at": "Γ", "distance_to_the_next_conduction_band_eV": 2.4, "hole_mass_mₑ": 2.8, "hole_masses_by_direction_mₑ": {"at 13° from a": 1.9, "along b": 2.9, "at 13° from the normal to the ab plane": 5.2}, "hole_density_of_states_mass_mₑ": 2.8, "effective_density_of_valence_states_at_300_K_per_cm3": 1.2e+20, "valence_top_at": "Γ", "distance_to_the_next_valence_band_eV": 0.02}, "ground_state": {"method": "r²SCAN", "program": "dft", "energy_above_hull_meV_per_atom": 0, "magnetic_order": "none"}, "run_times": {"this_property": ["r²SCAN single point with band energies, 6 runs (20 atoms, 36 k-points): from 14 s to 31 s (both of those: bands at 320 k-points) on 16 vCPUs (Intel Xeon), summing to 2.1 min.", "BoltzTraP2, band interpolation and Boltzmann transport (20 atoms, 6 bands, 608 irreducible k-points): 29 s on 4 vCPUs (AMD EPYC).", "Together these used 35 vCPU-minutes."]}}